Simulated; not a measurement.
{"formula": "LiCuVO4", "space_group": "Imma", "property": "a calculation that gave no result", "of": {"calculation": "magnetocrystalline anisotropy", "settings": {"functional": "r2SCAN", "self-consistent": false}}, "method": {"name": "magnetocrystalline anisotropy, for the crystal as relaxed in r²SCAN+U (U = 3 eV on Cu and 1 eV on V)", "program": "dft"}, "notes": ["The remaining notes are on the crystal's structure and ground state.", "In our tests on ten oxides and oxychlorides of divalent Cu, the gap in r²SCAN with a U missed measured ones by 0.4 eV on average, and was from 1.0 too narrow to 0.4 too wide.", "r²SCAN+U can choose the wrong magnetic order, or give one to a crystal that really has none."], "caution": "The crystal's structure or ground state is in some doubt; see the notes after the results.", "structure": {"cell": {"a": 5.759, "b": 5.647, "c": 8.741}, "sites": [["Li", "4a", 0, 0, 0], ["Cu", "4c", 0.25, 0.25, 0.25], ["V", "4e", 0, 0.25, 0.6334], ["O", "8h", 0, 0.0121, 0.2508], ["O", "8i", 0.2359, 0.25, 0.5228]], "relaxed_in": "r²SCAN+U (U = 3 eV on Cu and 1 eV on V)", "starting_structure": "a calculated one from the Materials Project"}, "ground_state": {"method": "r²SCAN+U", "program": "dft", "energy_above_hull_meV_per_atom": 1, "magnetic_order": "antiferromagnetic"}, "notes_on_the_results": {"notes": ["The anisotropy is not settled, since the spins' response to spin–orbit coupling comes out unstable. An unstable response may be the method's fault, or the calculated collinear order may be no minimum.", "The remaining notes are on the crystal's structure and ground state.", "The crystal's relaxation moved far from the starting structure.", "Learned potentials relaxed some other structures of this formula and put them higher, and DFT didn't calculate them, so one may still be lower."]}, "run_times": {"this_calculation": ["r²SCAN single point with force-theorem magnetic anisotropy, stopped by an error, 3 runs (28 atoms, 32 k-points, spin-polarised): 72 to 92 s each on 16 vCPUs (AMD EPYC), summing to 4.0 min."]}}